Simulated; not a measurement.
{"formula": "BaRu2Ga2C", "space_group": "P4/mmm", "property": "optical response and colour of a metal", "method": {"name": "r²SCAN", "program": "dft", "known_error": "In our tests on 21 metals, its reflectance near 633 nm missed the measured one by 4 percentage points in the median, but by 19 to 28 in copper, TiN and AuAl₂, and in an earlier test by 38 in VN."}, "notes": ["The spectrum is that of independent particles, without local fields or spin–orbit coupling. The free electrons' damping isn't calculated, but taken as 0.1 eV. The transitions between bands are smeared by 0.1 eV, and their lifetimes, which would smooth peaks and dips, are left out.", "A reflectance is a flat surface's at normal incidence, and the colour is that of its mirror reflection in daylight. They and ε are means over polarisations. The film is free-standing and has that mean ε, and the sunlight is AM1.5G. The sphere is far smaller than the wavelength, and a value for a range is a mean over photon energy.", "The lowest plasmon is taken as the first energy at which ε₁ rises through zero with an ε₂ under 2, or under 5 if that zero is sharp. The strongest peak of energy loss can lie far higher. Over 8 eV ε₁ often grazes zero, so the plasmon can be many eV wide, and another zero could have counted. Its energy hasn't been tested against measurement."], "structure": {"cell": {"a": 4.121, "c": 6.136}, "sites": [["Ba", "1a", 0, 0, 0], ["Ru", "2e", 0, 0.5, 0.5], ["Ga", "2h", 0.5, 0.5, 0.2468], ["C", "1b", 0, 0, 0.5]], "relaxed_in": "r²SCAN", "starting_structure": "a calculated one from the Alexandria database"}, "values": {"unscreened_plasma_energy_of_free_electrons_eV": 3.31, "least_unscreened_plasma_energy_over_polarisations_eV": 3.25, "polarisation_of_plasmon_and_onset": "none, as they are those of the mean ε", "lowest_plasmon_eV": 12.53, "interband_onset_eV": null, "reflectance_percent": {"450 nm": 42, "550 nm": 43, "633 nm": 50, "650 nm": 50}, "permittivity_at_633_nm": {"ε1": 1.3, "ε2": 17}, "interband_ε2": {"0.5 eV": 25, "0.75 eV": 23, "1 eV": 27, "1.25 eV": 29, "1.5 eV": 20, "2 eV": 16, "3 eV": 12, "5 eV": 5.7}, "colour_CIELAB": {"L*": 73, "a*": 3, "b*": 2, "C*": 4}, "sunlight_absorbed_by_an_opaque_piece_percent": 50, "daylight_through_a_10_nm_film_percent": 31, "width_of_hyperbolic_range_eV": 0.0, "absorption_of_a_small_sphere_in_water_um2_per_um3": {"400 to 700 nm": 16, "700 to 1350 nm": 5.6}, "mean_interband_ε2_from_800_to_2500_nm": 25}, "ground_state": {"method": "r²SCAN", "program": "dft", "energy_above_hull_meV_per_atom": 29, "magnetic_order": "none"}, "notes_on_the_results": {"notes": ["The free electrons' plasma energy is 3.31 eV (3.3 across c and 3.4 along c). The mean ε₁ first rises through zero at 0.64 eV, but with an ε₂ of 28 that is too damped to count as a plasmon. The lowest zero that is sharp, or has little loss, is the plasmon at 12.53 eV.", "Up to 8 eV, the mean ε₂ of the transitions between bands has local peaks of 29 at 1.2 eV and 17 at 3.8 eV. It is already over 1 at 0.3 eV, the lowest energy that is looked at, so no onset is given. A clear window, in which it stays under 1 just above the plasmon, is looked for only where the plasmon lies under 5 eV.", "At 633 nm, depending on the polarisation, it reflects 53% across c and 43% along c, a contrast of 9 points by the unrounded values.", "Between 0.5 and 5 eV, a small sphere of it in water absorbs with its most prominent peak at 4.98 eV, where its cross-section for each volume is 93 μm² per μm³ and ε is −2.8 + 5.0i for the polarisation that absorbs most. The sphere's plasmon needs ε₁ near −3.5 and a small ε₂.", "From 6.60 eV to 7.67 eV, ε₁ is negative for one polarisation and positive for another, and that is the widest of several such stretches. But to count as hyperbolic it has to be larger in size than ε₂ in both, and no such range is 0.05 eV wide. Within that stretch it comes nearest at 6.92 eV, where ε is 0.93 + 5.2i across c and −2.0 + 4.4i along c."]}, "run_times": {"this_property": ["r²SCAN single point with independent-particle optics (6 atoms, 576 k-points, 84 bands, k·p interpolation between the k-points): 25 s on 4 vCPUs (AMD EPYC)."]}}